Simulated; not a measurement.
{"formula": "K2Mn(SO4)2·2H2O", "space_group": "P-1", "property": "surface energy and band edges", "of": {"face": "(0 1 0)", "termination": "H, with O at 0.42 Å beneath it as cut"}, "method": {"name": "r²SCAN+U (U = 1.7 eV on Mn) on a slab, with HSE06 for the band edges that are marked so", "program": "dft", "known_error": "Magnets with a gap are untested, and on ten faces of other crystals ionisation energies were on average 0.8 eV too low in r²SCAN and 0.4 eV off in HSE06, and up to 1.7 and 1.1 too low. No slab in those tests had a U."}, "notes": ["The slab was started in the crystal's magnetic order, and no other was tried at the face.", "The moments are sizes, for each element's outermost atoms, however deep those lie. Each is within a sphere whose radius is about 0.4 of its atom's shortest bond, so a change in that bond at the face changes the value by that alone.", "The cut breaks 5.9 K–O (2.76 to 2.77 Å) bonds per nm², besides 3.0 H···O (1.91 Å) hydrogen bonds, for the two new faces together.", "With a U, the d or f electrons at a face may have several states, and no other was sought.", "The slab is bare and stoichiometric. A learned potential (PET-OMat) chose its cut and starting positions, from which r²SCAN+U relaxed it, with its middle held. A reconstruction may have been missed.", "The remaining notes are on the crystal's structure and ground state.", "In our tests on oxides of divalent Mn or Ni, the gap in r²SCAN with a U was mostly too narrow, by up to 1.8 eV.", "r²SCAN+U can choose the wrong magnetic order, or give one to a crystal that really has none."], "structure": {"cell": {"a": 6.543, "b": 7.312, "c": 10.693, "alpha": 72.76, "beta": 74.07, "gamma": 69.93}, "sites": [["K", "2i", 0.2102, 0.249, 0.0994], ["K", "2i", 0.2635, 0.733, 0.43], ["Mn", "2i", 0.2465, 0.0321, 0.7496], ["H", "2i", 0.1616, 0.4315, 0.7173], ["H", "2i", 0.2638, 0.6563, 0.8612], ["H", "2i", 0.3694, 0.6769, 0.7082], ["H", "2i", 0.3659, 0.3355, 0.7923], ["S", "2i", 0.2559, 0.7748, 0.075], ["S", "2i", 0.2679, 0.2274, 0.4138], ["O", "2i", 0.0746, 0.3693, 0.36], ["O", "2i", 0.1113, 0.8752, 0.1846], ["O", "2i", 0.142, 0.6585, 0.0417], ["O", "2i", 0.1903, 0.1068, 0.5468], ["O", "2i", 0.235, 0.7271, 0.7721], ["O", "2i", 0.2931, 0.3187, 0.729], ["O", "2i", 0.3087, 0.9327, 0.9558], ["O", "2i", 0.3929, 0.087, 0.323], ["O", "2i", 0.4165, 0.3324, 0.4255], ["O", "2i", 0.4646, 0.6446, 0.1184]], "relaxed_in": "r²SCAN+U (U = 1.7 eV on Mn)", "starting_structure": "a measured one from the Crystallography Open Database", "slab": {"atoms": 114, "thickness_A": 20.1, "surface_cell": {"a": 6.54, "b": 10.69, "gamma": 105.9}}}, "values": {"surface_energy_J_per_m2": 0.16, "ionisation_energy_eV": 5.94, "electron_affinity_eV": 1.15, "ionisation_energy_hse06_eV": 6.71, "electron_affinity_hse06_eV": 0.81, "gap_at_face_eV": 4.8, "tensile_surface_stress_averaged_over_directions_N_per_m": 0.2, "outer_atoms_move_out_from_slab_middle_A": {"H": -0.41}, "moment_within_spheres_of_topmost_atoms_μB": {"Mn": 4.28}, "their_moment_within_spheres_in_the_crystal_μB": {"Mn": 4.29}}, "ground_state": {"method": "r²SCAN+U", "program": "dft", "energy_above_hull_meV_per_atom": 0, "magnetic_order": "antiferromagnetic"}, "run_times": {"this_property": ["The learned potential PET-OMat, first guess at the structure, which DFT may not use (38 atoms): 12 s on 4 vCPUs (Intel Xeon).", "The learned potential PET-OMat, screening and relaxations of candidate slabs, 5 runs: from 9 s (at most 96 atoms) to 16 min (at most 200 atoms, 9 faces) on 16 vCPUs, summing to 34 min.", "r²SCAN+U relaxation in a fixed cell, 7 runs (spin-polarised, cell with vacuum): from 2.0 min (76 atoms, 6 k-points, 7 steps) to 9.4 min (228 atoms, 3 k-points, 6 steps) on 16 vCPUs (Intel Xeon), summing to 32 min.", "r²SCAN+U single point, 13 runs (spin-polarised): from 19 s (38 atoms, 24 k-points) to 7.7 min (228 atoms, 6 k-points, cell with vacuum) on 16 vCPUs (Intel Xeon), summing to 24 min.", "r²SCAN+U single point with band energies, 5 runs (spin-polarised): from 12 s (38 atoms, 18 k-points, bands at 1 k-point) to 15 min (228 atoms, 6 k-points, bands at 11 k-points, cell with vacuum) on 16 vCPUs (Intel Xeon), summing to 28 min.", "HSE06 single point with band energies (38 atoms, 18 k-points, bands at 3 k-points, spin-polarised): 1.9 min on 16 vCPUs (Intel Xeon).", "HSE06 single point, 3 runs (spin-polarised, cell with vacuum): from 2.6 min (76 atoms, 4 k-points) to 7.2 min (152 atoms, 2 k-points) on 16 vCPUs (Intel Xeon), summing to 14 min.", "Together these used 36 vCPU-hours.", "These runs were for 4 cuts of its faces together."]}}